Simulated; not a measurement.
{"formula": "BiSbS3", "space_group": "C2/m", "property": "lattice thermal conductivity", "of": {"temperature_K": 300}, "method": {"name": "the phonons' Boltzmann equation by relaxation times, with three-phonon and isotope scattering, and wave-like tunnelling between branches, on forces from r²SCAN+rVV10", "program": "The DFT code and phono3py 4.13, with our own scripts for the force constants", "known_error": "In our tests near 300 K, some in PBEsol, crystals that were too anharmonic for this method or had imaginary modes came out at 0.3 to 4 times the measured value."}, "notes": ["Bi and Sb are ordered here on sites with like surroundings, over which a real sample may mix them at random. The conductivity is the ordered model's. Scattering by disorder is left out, so the disordered alloy's may be several times lower, above all where it mixes unlike masses.", "Wavevectors q are in the reciprocal axes of the conventional cell.", "The vibrations are calculated without spin–orbit coupling, which can shift them with such heavy atoms.", "The remaining notes are on the crystal's structure and ground state.", "Without spin–orbit coupling, a narrow gap in r²SCAN+rVV10 of a compound of Sb, Te, Hg or Tl can be too wide as well as too narrow."], "caution": "Some of these results are doubtful; see the notes after them.", "values": {"conductivity_W_per_m_K": null}, "structure": {"cell": {"a": 17.034, "b": 3.859, "c": 7.879, "beta": 99.75}, "sites": [["Bi", "4i", 0.2234, 0, 0.2393], ["Sb", "4i", 0.4461, 0, 0.3], ["S", "4i", 0.0275, 0, 0.2209], ["S", "4i", 0.1825, 0, 0.5975], ["S", "4i", 0.3396, 0, 0.0383]], "relaxed_in": "r²SCAN+rVV10", "starting_structure": "a calculated one from the Alexandria database"}, "ground_state": {"method": "r²SCAN+rVV10", "program": "dft", "energy_above_hull_meV_per_atom": 89, "magnetic_order": "none"}, "notes_on_the_results": {"notes": ["The conductivity isn't settled, since the fitted force constants give imaginary phonons, among them one of 6i cm⁻¹ at the zone-boundary point q = (1, 0, 0) (in the Brillouin zone of C2/m), moving the atoms mostly along b, with 42% of its kinetic energy on Sb, 37% on Bi and 22% on S, which may be the fit's error or a real instability.", "With the imaginary modes simply left out, phono3py gives 1.8 W/(m K) at 300 K, as a mean over directions, with principal values from 0.63 to 3.4. That is by relaxation times and tunnelling, and without four-phonon scattering. It may be far off, and counts as no value. In our test in DFT, five real crystals with modes of up to 110i cm⁻¹ came out at 0.3 to 1.9 times their measured conductivities.", "Its harmonic spectrum, by frozen waves, leaves it unsettled whether any mode is imaginary. The lowest came out at 7i cm⁻¹ at the zone-boundary point q = (1, 0, 0).", "The remaining notes are on the crystal's structure and ground state.", "Another structure of this formula, one from the Materials Project in space group Pnma, lies 87 meV per atom below the crystal."]}, "run_times": {"this_property": ["Drawing of randomly displaced supercells: 1 s on 4 vCPUs (Intel Xeon).", "r²SCAN+rVV10 single point, 146 runs: from 6 s (30 atoms, 2×2×2 k-mesh) to 29 s (50 atoms, 18 k-points) on 16 vCPUs, summing to 26 min.", "r²SCAN DFPT permittivity and Born charges with their ground state (10 atoms, 96 k-points, further k-points of its own for the field's response): 42 s on 16 vCPUs (AMD EPYC).", "phono3py, harmonic phonons, after a fit of force constants to given forces (10 atoms, 918 q-points): 63 s on 16 vCPUs (AMD EPYC).", "phono3py, phonon Boltzmann transport by relaxation times with three-phonon scattering, after a fit of force constants to given forces (10 atoms, 918 q-points): 3.4 min on 16 vCPUs (AMD EPYC).", "Together these used 8.3 vCPU-hours."]}}